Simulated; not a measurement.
{"formula": "LaY2Ir7Cu2", "space_group": "R-3m", "property": "optical response and colour of a metal", "method": {"name": "r²SCAN", "program": "dft", "known_error": "In our tests on 21 metals, its reflectance near 633 nm missed the measured one by 4 percentage points in the median, but by 19 to 28 in copper, TiN and AuAl₂, and in an earlier test by 38 in VN."}, "notes": ["The spectrum is that of independent particles, without local fields or spin–orbit coupling. The free electrons' damping isn't calculated, but taken as 0.1 eV. The transitions between bands are smeared by 0.1 eV, and their lifetimes, which would smooth peaks and dips, are left out.", "A reflectance is a flat surface's at normal incidence, and the colour is that of its mirror reflection in daylight. They and ε are means over polarisations. The film is free-standing and has that mean ε, and the sunlight is AM1.5G. The sphere is far smaller than the wavelength, and a value for a range is a mean over photon energy.", "r²SCAN misplaces the f levels of La, so the transitions from or to them are unreliable.", "The lowest plasmon is taken as the first energy at which ε₁ rises through zero with an ε₂ under 2, or under 5 if that zero is sharp. The strongest peak of energy loss can lie far higher. Over 8 eV ε₁ often grazes zero, so the plasmon can be many eV wide, and another zero could have counted. Its energy hasn't been tested against measurement."], "values": {"unscreened_plasma_energy_of_free_electrons_eV": 2.53, "least_unscreened_plasma_energy_over_polarisations_eV": 1.89, "polarisation_of_plasmon_and_onset": "across c", "lowest_plasmon_eV": 13.8, "interband_onset_eV": null, "reflectance_percent": {"450 nm": 57, "550 nm": 62, "633 nm": 68, "650 nm": 69}, "permittivity_at_633_nm": {"ε1": -13, "ε2": 27}, "interband_ε2": {"0.5 eV": 86, "0.75 eV": 73, "1 eV": 53, "1.25 eV": 49, "1.5 eV": 47, "2 eV": 26, "3 eV": 16, "5 eV": 7.3}, "plasmonic_quality_−ε1/ε2_at_633_nm": 0.46, "colour_CIELAB": {"L*": 83, "a*": 2, "b*": 5, "C*": 6}, "sunlight_absorbed_by_an_opaque_piece_percent": 35, "daylight_through_a_10_nm_film_percent": 19, "width_of_hyperbolic_range_eV": 0.0, "absorption_of_a_small_sphere_in_water_um2_per_um3": {"400 to 700 nm": 13, "700 to 1350 nm": 3.0}, "mean_interband_ε2_from_800_to_2500_nm": 59}, "structure": {"cell": {"a": 5.33, "c": 25.268}, "sites": [["La", "3a", 0, 0, 0], ["Y", "6c", 0, 0, 0.1409], ["Ir", "3b", 0, 0, 0.5], ["Ir", "18h", 0.1641, 0.8359, 0.2507], ["Cu", "6c", 0, 0, 0.3344]], "relaxed_in": "r²SCAN", "starting_structure": "a guess, made by putting other elements into another crystal's structure, and relaxing or resizing it with learned potentials"}, "ground_state": {"method": "r²SCAN", "program": "dft", "energy_above_hull_meV_per_atom": 0, "magnetic_order": "none"}, "notes_on_the_results": {"notes": ["The free electrons' plasma energy is 2.53 eV (2.8 across c and 1.9 along c). The plasmon is given for light polarised across c, where the crystal conducts best. That polarisation's ε₁ first rises through zero at 0.41 eV, but with an ε₂ of 122 that is too damped to count as a plasmon. The lowest zero that is sharp, or has little loss, is the plasmon at 13.80 eV.", "For light polarised across c, the ε₂ of the transitions between bands is already over 1 at 0.3 eV, the lowest energy that is looked at, so no onset is given. A clear window, in which it stays under 1 just above the plasmon, is looked for only where the plasmon lies under 5 eV.", "At 633 nm, by axis, ε is −7.6 + 27i across c and −22 + 27i along c. Depending on the polarisation, it reflects 64% across c and 76% along c, a contrast of 12 points.", "The absorption of a small sphere of it in water has no strong, clear peak between 0.5 and 5 eV, but rises to 72 μm² per μm³ by 5 eV. The sphere's plasmon needs ε₁ near −3.5 and a small ε₂.", "From 1.40 eV to 1.67 eV, ε₁ is negative for one polarisation and positive for another, and that is the widest of several such stretches. But to count as hyperbolic it has to be larger in size than ε₂ in both, and no such range is 0.05 eV wide. Within that stretch it comes nearest at 1.55 eV, where ε is −4.2 + 43i across c and 4.9 + 53i along c."]}, "run_times": {"this_property": ["r²SCAN single point with independent-particle optics (12 atoms, 320 k-points, 215 bands, k·p interpolation between the k-points): 2.9 min on 4 vCPUs (AMD EPYC)."]}}